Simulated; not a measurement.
{"series": "The resistivity of Ar paired with a vacancy or a displaced atom in conductors for wiring", "what_changes": "the conductor, and the pair", "about": "These values are gathered from the members' own records, and the series may have further members that aren't given here. A pair of members is compared in the methods that have both. The methods disagree on it if two put it in opposite orders, each by more than any stated margin, and it's otherwise too close to tell if one is within that margin. Signs are counted likewise. A percentage is null where the mean size is within the margin. Agreement between methods doesn't show that they're right.", "quantities": [{"quantity": "the added resistivity in the dilute limit, in µΩ·cm per at.%, as a mean over directions", "methods_and_checks": ["The cold residual resistivity of a lone relaxed defect, by plane-wave PAW DFT, with no spin–orbit coupling. This method passed its lab check on elemental metals. The main method differed from the measured residual resistivities of 67 solutes and vacancies, in 12 elemental metals, by 30% on average, where our limit for passing is 35%. The 6 vacancies were off by a factor of 1.6 on average (5 too high), and the 12 solutes in cobalt by a factor of 1.6 on average (11 too low). The worst was a magnetic solute, too low by a factor of 4.9 in r²SCAN, but within a quarter in three other functionals. The main method differed from 6 less certain values, among them Ru's only two, by a factor of 2.3 on average. We found no measurement for Rh, Ir or a compound."], "members": [{"member": "CuAl2: Ar on one of Al's sites, near Al on the Cu site", "r²SCAN": 13.3, "PBEsol": 12.3, "RPBE": 11.7, "LAK": 13.7}, {"member": "RuAl: Ar on one of Ru's sites, near Ru on the Al site", "note": "Its r²SCAN energy of formation is about 0.3 eV lower than in the small cell, and so may not have converged. In r²SCAN the pair is hardly bound, if at all, as its energy is +0.12 eV against two separate defects, Ar on the Ru site and Ru on the Al site. It has a moment only in r²SCAN, and r²SCAN tends to overstate metals' moments.", "r²SCAN": 17.0, "PBEsol": 17.0, "RPBE": 17.3}, {"member": "TiSi2: Ar on one of Si's sites, near Si on the Ti site", "r²SCAN": 39.5, "PBEsol": 39.4, "RPBE": 40.1, "LAK": 39.2}], "agreement": {"margin": 0.1, "PBEsol against r²SCAN": {"on_each_member's_sign": {"agree": 3, "disagree": 0}, "on_each_pair's_order": {"agree": 3, "disagree": 0}, "mean_difference": -0.367, "mean_absolute_difference_as_percent_of_the_mean_size": 1.6, "mean_absolute_difference_in_changes_between_members_as_percent_of_their_mean_size": 3.8}, "RPBE against r²SCAN": {"on_each_member's_sign": {"agree": 3, "disagree": 0}, "on_each_pair's_order": {"agree": 3, "disagree": 0}, "mean_difference": -0.233, "mean_absolute_difference_as_percent_of_the_mean_size": 3.6, "mean_absolute_difference_in_changes_between_members_as_percent_of_their_mean_size": 8.4}, "LAK against r²SCAN": {"on_each_member's_sign": {"agree": 2, "disagree": 0}, "on_each_pair's_order": {"agree": 1, "disagree": 0}, "mean_difference": 0.05, "mean_absolute_difference_as_percent_of_the_mean_size": 1.3, "mean_absolute_difference_in_changes_between_members_as_percent_of_their_mean_size": 2.7}}}]}